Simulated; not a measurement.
{"step": "WH2(Cp)* → WH(Cp)* + H*", "abbreviations": {"Cp": "cyclopentadienyl, C5H5"}, "face": "W(110)", "about": "Part of a network of reactions for the thermal atomic layer deposition of W on itself. The slab was cut from the crystal at rev-vdW-DF2's lattice (a = 3.172 Å), and is 6.7 Å thick, with its lowest 50% of atoms held. In rev-vdW-DF2's tests of this slab with Cl, CO and an adatom, a finer k-mesh than the energies' moved an energy of adsorption by up to 0.04 eV (2.1%), a wider cell (where the site was the same) by 0.010 eV (0.5%), and more held layers by 0.02 eV (0.8%), where the percentages are of those energies' mean size.", "method": "Plane-wave PAW DFT in our DFT code. rev-vdW-DF2 made the structures and vibrations, from starts that learned potentials proposed, and r²SCAN+rVV10, optB88-vdW and RPBE are single points on those structures. optB88-vdW is close kin to rev-vdW-DF2, so their agreement shows little, and RPBE has no dispersion, so it binds large fragments too weakly. A star marks what is adsorbed. Each fragment is alone in its cell on a clean face, where a film that grows is crowded and rough. Energies are electronic, with no zero-point energy unless they say so. The slab is W64, with its lowest 32 atoms held, in a cell of 1.14 nm² by 25 Å, with a dipole correction. Its k-mesh is 3×3 for structures and 3×3 for energies, which are extrapolated from a Gaussian smearing of 0.2 eV. Each energy had a search for lower electronic states. rev-vdW-DF2's also tested for a magnet, and the other methods have spin only where it found one. Wavenumbers are with the slab held still, so by the reduced mass the stretch of a bond to one of its atoms is too low, by up to about half where that atom is much the lighter. Reactants and products are each at their lowest found, and apart, from runs that aren't among those timed here. Atoms count as bonded within 1.22 times the sum of their covalent radii plus 0.1 Å, and hollows of different stacking aren't told apart.", "search": "The learned potential PET-MAD began 18 scans and 40 guesses with the bonds half made, and refined the lowest, which it also tried at 24 other places. Another learned potential climbed from 32 copies of the lowest tops. DFT tried 4 of the lowest paths, and a lower one may exist. Moves between sites and conformers are taken to be faster than the step. One calculator jumped between all these structures, which is the likely cause of any warning on its trajectory's energy.", "known_errors": ["Against 15 barriers of small molecules on Ru, Rh, Ir and NiAl, derived from measurements (three are those of functionals that match molecular beams, one of them RPBE), the mean absolute error was 0.41 eV (46% of the mean size) in rev-vdW-DF2, 0.50 (55%) in r²SCAN+rVV10, 0.35 (39%) in optB88-vdW and 0.16 (18%) in RPBE. On average rev-vdW-DF2 put the 7 from the gas 0.56 eV (77%) too low, the 5 splittings on the surface 0.29 eV (31%) too low and the 3 recombinations 0.28 eV (22%) too high. In rev-vdW-DF2, 29 differences between them of over 0.2 eV (0.87 on average) were 58% off, and 86% had the right sign. So rev-vdW-DF2 missed our pass mark (0.2 eV and 25%, with differences under 50% off and 85% right in sign). RPBE met it. Trends between faces are barely tested. No measured case had a halogen, a precursor or a large ligand, or was on Mo or a silicide.", "In all 26 whole reactions that were checked against tabulated enthalpies (of metal halides, carbonyls and RuO₄), all four methods put the way from the gaseous precursor to the film too far uphill, by a mean 1.6 to 1.9 eV a molecule (47% to 57% of the mean size). Their spread doesn't show this error, and how it's shared among the steps is unknown.", "A random 162 steps were searched again on PET-MAD alone, about three times as hard and from another seed. In rev-vdW-DF2 its top was over 0.1 eV lower (about 14% of a typical barrier) in 24, and that much higher in 11. Only 10 of the lower ones were converged saddles that lead to the products, and those were at most 0.5 eV lower.", "As a test of the program alone, VASP made r²SCAN+rVV10 single points on the same structures for 1099 steps of smaller fragments without spin. Its barriers differed from our DFT code's by a mean 0.004 eV (0.6% of their mean size), and by at most 0.03."], "outcome": "The top is a saddle that was converged on DFT's forces, with a negative curvature along its mode. DFT relaxations from its two sides gave the structures before and after it. Those could stop at 0.05 eV/Å, so either may be a shelf and no true minimum.", "top_above_the_reactants_eV": {"rev-vdW-DF2": 0.21, "r²SCAN+rVV10": 0.21, "optB88-vdW": 0.23, "RPBE": 0.29, "range": "0.08 eV, 34% of their mean size (0.02 eV without RPBE)"}, "reaction_energy_eV": {"rev-vdW-DF2": -0.16, "r²SCAN+rVV10": -0.24, "optB88-vdW": -0.12, "RPBE": -0.09, "range": "0.15 eV, 98% of their mean size (0.12 eV without RPBE)", "signs": "agree"}, "rates": {"about": "By transition-state theory, at kT/h over the highest in free energy of the top and the two sides, with no tunnelling, diffusion or count of equivalent paths. Where two fragments meet, a constant is per site, and is to be multiplied by both coverages. The adsorbate's atoms vibrate harmonically on a rigid slab, with imaginary modes and those under 50 cm⁻¹ raised to that, which understates the entropy of what is loosely bound.", "°C": [200, 300, 400], "forward": {"rev-vdW-DF2_zero_point_change_to_the_top_eV": -0.08, "rev-vdW-DF2_prefactor_over_the_top_at_300_°C_per_s": "5.3e+12", "log10_rate_constant_per_s": {"rev-vdW-DF2": [11.3, 11.6, 11.8], "r²SCAN+rVV10": [11.2, 11.5, 11.8], "optB88-vdW": [11.0, 11.4, 11.6], "RPBE": [10.4, 10.8, 11.1], "range": [0.9, 0.8, 0.7], "range_without_RPBE": [0.3, 0.2, 0.2]}}, "backward": {"rev-vdW-DF2_zero_point_change_to_the_top_eV": -0.04, "rev-vdW-DF2_prefactor_over_the_top_at_300_°C_per_s": "1.2e+13", "log10_rate_constant_per_s": {"rev-vdW-DF2": [9.5, 10.2, 10.6], "r²SCAN+rVV10": [8.6, 9.4, 10.0], "optB88-vdW": [9.6, 10.2, 10.7], "RPBE": [9.3, 10.0, 10.5], "range": [1.0, 0.8, 0.7], "range_without_RPBE": [1.0, 0.8, 0.7]}}}, "in_rev-vdW-DF2": {"apart": {"WH2(Cp)*": "W to 4 W; H to 1 W (×2)", "WH(Cp)*": "W to 4 W; H to 1 W", "H*": "H to 3 W"}, "along_the_path": {"before": {"eV_against_the_top_on_the_structures_mesh": -0.21, "parting_W1–H12_Å": 1.81, "bonded": "W to 4 W; H to 1 W (×2)"}, "top": {"eV_against_the_top_on_the_structures_mesh": 0.0, "parting_W1–H12_Å": 2.41, "bonded": "W to 4 W; H to 2 W; H to 1 W"}, "after": {"eV_against_the_top_on_the_structures_mesh": -0.26, "parting_W1–H12_Å": 3.46, "bonded": "W to 4 W; H to 3 W; H to 1 W"}}, "at_the_top": {"bonds_to_the_slab_Å": {"W1–W(s)": [2.57, 2.61, 2.8, 3.09], "H12–W(s)": [1.86, 2.05], "H13–W(s)": [1.92]}, "own_bonds_Å": {"W1–C2": 2.36, "W1–C4": 2.37, "C2–C4": 1.43, "W1–C6": 2.36, "C4–C6": 1.42, "W1–C8": 2.36, "C6–C8": 1.43, "W1–C10": 2.36, "C2–C10": 1.43, "C8–C10": 1.43, "W1–H13": 1.83}, "bader_charge_e": -0.51, "bader_charges_e": {"W1": 0.67, "C2": -0.18, "C4": -0.13, "C6": -0.13, "C8": -0.14, "C10": -0.13}, "work_function_eV": {"clean": 5.02, "with_it": 4.19}, "d_band_centre_of_the_bonded_atoms_when_clean_eV": 0.0, "largest_move_of_a_slab_atom_Å": 0.11, "wavenumbers_cm-1": "396i 46 59 67 74 112 149 290 309 326 519 571 575 656 781 790 807 816 818 867 882 980 988 1035 1045 1097 1193 1232 1338 1342 1399 1401 1430 1484 2997 3135 3143 3150 3154", "structure_Å": "W1 0.00 0.00 2.01; C2 -1.81 1.03 3.11; H3 -2.63 1.57 2.61; C4 -1.83 -0.36 3.46; H5 -2.62 -1.06 3.23; C6 -0.64 -0.63 4.20; H7 -0.34 -1.60 4.58; C8 0.11 0.58 4.29; H9 1.08 0.70 4.77; C10 -0.62 1.61 3.62; H11 -0.31 2.65 3.51; H12 1.96 1.28 1.42; H13 1.42 -1.15 2.00; W(s) -2.01 1.34 0.08; W(s) -1.17 -1.26 0.04; W(s) 0.74 1.47 0.03; W(s) 1.60 -1.26 0.09; W(s) 3.46 1.37 0.03"}}, "run_times": ["a search for a fragment's poses with the learned potential PET-MAD (77 atoms): 509 s on 16 vCPUs (AMD EPYC).", "a search for a step's saddles with the learned potential PET-MAD (77 atoms): 573 s on 16 vCPUs (AMD EPYC).", "rev-vdW-DF2 search for a saddle and its ends in our DFT code, with the learned potential PET-MAD choosing the steps, 2 runs (77 atoms): 2,475 to 5,061 s each on 16 vCPUs (Intel Xeon).", "rev-vdW-DF2 relaxation of a slab in our DFT code (64 atoms): 78 s on 16 vCPUs (Intel Xeon).", "rev-vdW-DF2 single point on a slab in our DFT code, with a search for lower electronic states, 3 runs (64 to 77 atoms): 122 to 804 s each on 16 vCPUs (AMD EPYC, Intel Xeon).", "r²SCAN+rVV10 single point on a slab in our DFT code, with a search for lower electronic states, 2 runs (64 to 77 atoms): 146 to 151 s each on 16 vCPUs (AMD EPYC).", "optB88-vdW single point on a slab in our DFT code, with a search for lower electronic states, 2 runs (64 to 77 atoms): 45 to 142 s each on 16 vCPUs (AMD EPYC, Intel Xeon).", "RPBE single point on a slab in our DFT code, with a search for lower electronic states, 2 runs (64 to 77 atoms): 29 to 62 s each on 16 vCPUs (AMD EPYC, Intel Xeon).", "searches for saddles and their ends with a learned potential, and not DFT (77 atoms): 14 s on one shared H100.", "rev-vdW-DF2 force constants of an adsorbate by finite differences in our DFT code, 3 runs (77 atoms): 779 to 1,604 s each on 16 vCPUs (AMD EPYC, Intel Xeon)."]}